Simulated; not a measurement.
{"formula": "Sr3Cu2Sc2O5S2", "space_group": "I4/mmm", "property": "relaxed structure and ground state", "method": {"name": "AM05", "program": "VASP 6.6.1", "in_general": "The crystal is relaxed with density functional theory in VASP, a plane-wave PAW code, using AM05, a GGA functional, with spin. DFT starts from a learned potential's guess (PET-MAD or PET-OMat) where that lies near the starting structure, and from the starting structure too where the guess goes far. A few collinear magnetic orders are tried wherever a moment survives, and the relaxation keeps the starting symmetry unless such an order lowers it. All this is at 0 K, for perfectly ordered crystals, without zero-point energy, spin–orbit coupling, a Hubbard U or long-range dispersion forces. VASP gives the energies, forces and stresses, and our own optimiser moves the atoms and the cell, with the stress corrected for the finite cutoff."}, "structure": {"cell": {"a": 4.046, "c": 25.732}, "sites": [["Sr", "2a", 0, 0, 0], ["Sr", "4e", 0, 0, 0.1455], ["Cu", "4d", 0, 0.5, 0.25], ["Sc", "4e", 0, 0, 0.4232], ["O", "2b", 0, 0, 0.5], ["O", "8g", 0, 0.5, 0.0872], ["S", "4e", 0, 0, 0.3004]], "relaxed_in": "AM05", "starting_structure": "a measured one from the Crystallography Open Database", "before_relaxation": {"space_group": "I4/mmm", "cell": {"a": 4.076, "c": 25.985}, "sites": [["Sr", "2a", 0, 0, 0], ["Sr", "4e", 0, 0, 0.1431], ["Cu", "4d", 0, 0.5, 0.25], ["Sc", "4e", 0, 0, 0.427], ["O", "2b", 0, 0, 0.5], ["O", "8g", 0, 0.5, 0.087], ["S", "4e", 0, 0, 0.305]]}}, "values": {"volume_Å3_per_atom": 15.04, "density_g_per_cm3": 4.92, "band_gap_eV": 1.87, "least_direct_gap_eV": 1.87, "magnetic_order": "none"}, "measured": ["Measured at an unlisted temperature: a = 4.076 Å and c = 25.985 Å (Otzschi et al., Journal of Low Temperature Physics 117, 729, 1999; COD 1521707). The relaxed volume is 2.4% smaller. In the measured cell, the relaxed fractional coordinates put every atom within 0.12 Å of its measured place."], "notes_on_the_results": {"notes": ["Relaxed Sr₃Cu₂Sc₂O₅S₂: space group I4/mmm, 14 atoms in the primitive cell, 15.04 Å³ per atom, 4.92 g/cm³", "Neighbours: Sr1 has 12 O (4 at 2.86 and 8 at 3.02 Å) [SrO₁₂ cuboctahedron]. Sr2 has 4 O at 2.52 Å and 4 S at 3.18 Å. Cu has 4 S at 2.40 Å and 4 Cu at 2.86 Å [CuS₄ tetrahedron, angles 107 to 115°]. Sc has 5 O (1 at 1.98 and 4 at 2.04 Å) and 1 S at 3.16 Å. O1 has 2 Sc at 1.98 Å (180° apart) and 4 Sr at 2.86 Å. O2 has 2 Sc at 2.04 Å (165° apart) and 4 Sr (2 at 2.52 and 2 at 3.02 Å). S has 4 Cu at 2.40 Å, 1 Sc at 3.16 Å and 4 Sr at 3.18 Å. The shortest Sr–Sc distance is 3.36 Å, Sr–Cu 3.37 Å, Sr–Sr 3.74 Å and Sc–Sc 3.95 Å.", "Elemental O couldn't be calculated in AM05, so there is no formation energy.", "Elemental S couldn't be calculated in AM05, so there is no formation energy.", "Magnetism: no moments survive from a start with parallel spins.", "Band gap (AM05): 1.87 eV, direct, at Γ."]}, "run_times": {"this_calculation": ["VASP, AM05 single point, 2 runs (14 atoms): 37 s (25 k-points, spin-polarised, light settings) and 79 s (128 k-points) on 16 vCPUs.", "The learned potential PET-OMat, finite-difference Hessian to precondition DFT's relaxation (14 atoms): 8 s on 4 vCPUs (Intel Xeon).", "VASP, AM05 relaxation (14 atoms, 25 k-points, 3 steps): 74 s on 16 vCPUs (AMD EPYC).", "VASP, AM05 single point with band energies (14 atoms, 49 k-points, bands at 47 k-points): 94 s on 16 vCPUs (AMD EPYC).", "Together these used 76 vCPU-minutes."]}}